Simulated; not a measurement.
{"what": "Modifying a surface, as before an etch: OH replaced by Cl, on a rearranged form of amorphous InGaZnO₄ with OH", "coverage": "1 exchange in the cell, which is 0.9 per nm²", "series": "The coverage changes, through 1, 2, 4, 6 and 8 in the cell.", "method": "Plane-wave PAW DFT in our DFT code, with a smooth cutoff centred on 570 eV, a Γ-centred 2×2 mesh, a dipole correction, and Gaussian smearing of 0.02 eV, extrapolated to zero. Slabs and gases were relaxed in r²SCAN+rVV10. RPBE, rev-vdW-DF2 and HSE06 are single points on the r²SCAN+rVV10 structures and lattice, and of those only rev-vdW-DF2 has dispersion. The cell keeps the untreated lattice, so a modified layer can be strained. Energies have no zero-point, thermal or spin–orbit terms, and none is a barrier. Each slab's energy had a search for lower electronic states, spin-polarised ones included (a lighter one in HSE06). Each gas is the lowest of a few shapes, in each functional's own lowest spin, which needn't be the measured ground state.", "starting_surface": "Ga₁₂In₁₂Zn₁₂H₁₄O₅₅, over 116.4 Å². The slab was cut from a glass that the learned potential PET-MAD-S 1.6 quenched from the melt, and that r²SCAN+rVV10 relaxed to zero stress. Its lower part is held, and carries three split water molecules. That potential placed the water, and annealed the slab, and r²SCAN+rVV10 then chose among several forms. This is one patch of 1.2 nm² of one glass, whose sites differ from each other and from other patches'. All that, and any count in its name, describes the surface as it was first made. A further search with nothing added, on learned potentials and then in DFT, found a rearranged form, which is the start here. Its energy against the first, in eV a cell, is -0.44 in r²SCAN+rVV10, -0.20 in RPBE and -0.43 in rev-vdW-DF2. Back bonds broken: 3 Ga–O, 2 In–O and 1 Zn–O. New ones: 2 In–O, 1 Ga–O and 1 Zn–O. A real surface needn't have this form.", "search": "Basin hopping with short anneals, on the learned potentials PET-MAD-XS and PET-MAD-S (1.6), which have no spin, tried 4,844 structures, with the added atoms on the surface, in its bonds and beneath it. The lowest from a search that began on the surface as it was first made was a start and a candidate too. The lowest structures with other added elements were also tried here, first on a learned potential. The surface's own atoms could move, but none was added or lost beyond the exchange, which fixes only the net composition. A structure didn't count if a molecule had come off (but for a hydride that hydrogen bonds hold), if two like added atoms had bonded, if one lay among the held atoms, or if it stood over 6 Å above the starting top. DFT calculated 17 of them and relaxed 15, with PET-MAD-S choosing the optimiser's steps. The lowest in this cell needn't be the real surface's form, nor one that it can reach.", "known_errors": "This surface's values haven't been checked against measurements. On elemental metals, r²SCAN+rVV10 overbound 14 measured adatoms by a mean 12% of their bonds (0.41 eV), and RPBE erred by 5%. Against nine measured enthalpies of reactions among main-group gases, the bare electronic energies were off by a mean 2% (0.16 eV) in r²SCAN+rVV10, 8% in RPBE, 5% in rev-vdW-DF2 and 2% in HSE06. Against four of tungsten's fluorides, which also lack spin–orbit coupling, r²SCAN+rVV10 overbound by a mean 7% (0.9 eV). Removal energies haven't been checked against measurements, and aren't etch rates. They can jump by several eV between coverages, with how well the hole heals. Of about 1,600 whose remaining atoms another calculation also reached, a fifth were over 10% lower with the rest in its lowest known form. RPBE's removal energies can be far below the others'. In one test each on Si, TiN and HfO₂, relaxing the slabs in RPBE at its own volume raised them by 1, 5 and 19% (up to 0.65 eV), which closed under a fifth of that difference. A second search, twice as hard and from another seed, ended over 0.05 eV a cell above or below the first in 3 of 78 plain overlayers, and in 33 of 76 rebuilt layers. Those 33 differed by a median 3% of the mean reaction energy (0.04 eV), and four by over 10%. On the same structures and one k-point, VASP differed from our DFT code by a mean 0.7% in both 173 reaction energies (0.01 eV) and 100 removal energies (0.03 eV).", "lowest_structure_in_r²SCAN+rVV10": "The added atoms lie on the surface, and break none of its back bonds.", "reaction_energies_eV (negative is downhill)": [{"reaction": "OH(surface) + HCl(g) → Cl(surface) + H₂O(g)", "mean_from_the_starting_surface": {"r²SCAN+rVV10": -0.89, "RPBE": -0.96, "rev-vdW-DF2": -0.93, "HSE06": -0.95}, "methods_on_its_sign": "they agree"}, {"reaction": "OH(surface) + 1/2 Cl₂(g) → Cl(surface) + 1/2 O₂(g) + 1/2 H₂(g)", "mean_from_the_starting_surface": {"r²SCAN+rVV10": 0.63, "RPBE": 0.49, "rev-vdW-DF2": 0.63, "HSE06": 0.69}, "methods_on_its_sign": "they agree"}], "the_modified_layer": {"about": "All in r²SCAN+rVV10, as means over each group. For the surface's own atoms, two numbers are the values before and after the modification. Bonds are judged by distance. A back bond joins two of the starting surface's atoms, other than H and terminal groups, and counts as broken once it's 25% longer or another atom has gone into it. ICOHP (more negative for a stronger covalent bond, and not a bond energy) and the bond order ICOBI come from our DFT code's own, still provisional projection, and compare only between bonds of the same elements. Bader's charges are left out where their basins are in doubt. Löwdin's depend on the projection, and show only trends.", "added_atoms": [{"atoms": "1 Cl, bonded to 1 In", "height_over_those_Å": 1.86, "Bader_charge_e": -0.67, "Löwdin_charge_e": -0.41, "Cl–In": {"length_Å": 2.411, "ICOHP_eV": -5.31, "ICOBI": 0.71}}], "lowest_and_highest_added_atom_over_the_starting_top_Å": [-0.21, -0.21], "mean_distance_to_the_nearest_like_added_atom_Å": {"Cl": 10.76}, "the_surface's_atoms": [{"atoms": "1 In, bonded to 1 Cl of the added atoms", "rise_Å": 0.13, "Bader_charge_e": [1.98, 1.93], "change_of_Löwdin_charge_e": -0.12, "back_bonds_an_atom": {"before": 6.0, "kept": 5.0, "lost_in_the_exchange": 1.0}, "kept_back_bonds": {"to": "O", "length_Å": [2.209, 2.215], "ICOHP_eV": [-3.2, -3.14], "ICOBI": [0.38, 0.374]}}], "broken_back_bonds_in_the_cell": 0}, "levels_eV": {"about": "The edges are the highest filled and lowest empty levels on the mesh, from the vacuum over the top face. The whole slab's are often states of its untreated back, so the upper half's take only levels with a third or more of their weight above about the starting slab's middle, and can jump by 1 eV or more as a level crosses that share. They are a thin slab's, which may be surface states, and aren't the bulk's ionisation energy or electron affinity.", "edges": {"r²SCAN+rVV10": {"before": {"whole_slab": [-6.23, -4.21], "upper_half": [-6.33, -4.21]}, "after": {"whole_slab": [-6.77, -4.72], "upper_half": [-7.06, -4.72]}}, "HSE06": {"before": {"whole_slab": [-6.98, -3.91], "upper_half": [-7.24, -3.91]}, "after": {"whole_slab": [-7.53, -4.43], "upper_half": [-7.93, -4.43]}}}, "rise_of_the_vacuum_level_over_the_held_atoms'_potential": {"r²SCAN+rVV10": 0.51, "RPBE": 0.5, "rev-vdW-DF2": 0.49, "HSE06": 0.52}}, "other_structures": {"others_that_r²SCAN+rVV10_relaxed_to_within_0.01_to_0.2_eV_a_cell": 7, "some_with_other_sites_or_bonds (which needn't be the next lowest)": [{"r²SCAN+rVV10_energy_above_this_one_eV_a_cell": 0.09, "added_atoms": "1 Cl bonded to 2 Zn. Broken bonds of the surface's own: 0."}, {"r²SCAN+rVV10_energy_above_this_one_eV_a_cell": 0.29, "added_atoms": "1 Cl bonded to 1 In. Broken bonds of the surface's own: 5. New ones: 5."}]}, "structure": {"about": "Relaxed in r²SCAN+rVV10, in Cartesian Å, and without its 68 deepest atoms.", "cell": [[10.829, 0.0, 0.0], [0.318, 10.751, 0.0], [0.0, 0.0, 32.0]], "added": ["Cl 2.38 1.11 13.75"], "others": ["H 11.07 10.31 13.81", "H 0.59 4.27 13.79", "O 10.28 10.08 13.32", "H 4.16 3.94 13.05", "H 5.67 0.16 12.96", "O 0.50 3.92 12.90", "O 10.22 6.51 12.77", "H 9.75 2.98 12.77", "O 7.23 5.09 12.68", "O 5.81 10.08 12.51", "H 3.78 9.58 12.41", "O 8.97 2.51 12.40", "Zn 10.23 8.40 12.37", "Ga 8.43 6.34 12.24", "O 3.72 3.86 12.20", "Zn 9.50 0.65 12.00", "In 1.96 2.58 11.89", "O 8.28 8.11 11.87", "O 3.17 9.10 11.82", "Ga 7.84 3.77 11.60", "Ga 0.16 5.24 11.53", "Ga 7.13 9.48 11.44", "O 0.48 1.12 11.17", "Zn 1.77 10.16 11.02", "O 6.44 2.78 10.88", "O 8.01 0.05 10.86", "O 9.18 5.08 10.84", "O 1.38 6.45 10.77", "Ga 4.69 3.31 10.68", "O 11.07 8.94 10.68", "H 1.07 7.38 10.65", "O 1.07 3.91 10.38", "O 3.48 1.94 10.34", "Zn 4.17 8.65 10.25", "O 6.11 8.58 10.16"]}, "run_times": ["r²SCAN+rVV10 relaxation of the starting surface in our DFT code, with other functionals' single points, 2 runs (105 atoms): 732 to 1,729 s each on 16 vCPUs (AMD EPYC, Intel Xeon).", "r²SCAN+rVV10 relaxations of a gas in our DFT code, with other functionals' single points, 5 runs (2 to 3 atoms): 29 to 800 s each on 8 vCPUs (AMD EPYC).", "r²SCAN+rVV10 relaxations with the treatment undone, in our DFT code (105 atoms): 727 s on 16 vCPUs (AMD EPYC).", "HSE06 single points in our DFT code, from r²SCAN+rVV10's states, 2 runs (104 to 105 atoms): 1,409 to 1,474 s each on 32 vCPUs (AMD EPYC 9755).", "basin hopping on the learned potentials PET-MAD-XS and PET-MAD-S (1.6), 2 runs (104 atoms): 1,186 to 1,779 s each on 16 vCPUs (AMD EPYC).", "r²SCAN+rVV10 relaxations of a coverage's candidates in our DFT code, with other functionals' single points (104 atoms): 2,000 s on 16 vCPUs (AMD EPYC).", "relaxations with a learned potential, and not DFT (104 atoms): 2 s on one shared H100.", "a look for atoms to remove, on the learned potential PET-MAD-S (1.6): 1 s on 16 vCPUs (AMD EPYC)."]}